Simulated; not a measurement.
{"formula": "Na3LiPa2S6", "space_group": "C2/m", "property": "band gap", "method": {"name": "HSE06, without phonons or spin–orbit coupling", "program": "dft", "known_error": "We have no test on such magnets, and in our tests on four magnetic dioxides of actinides HSE06 missed the measured gap by 0.3 eV on average."}, "notes": ["Spin–orbit coupling, which is left out, splits a partly filled f shell, and may change this gap markedly.", "Coordinates of k are in the reciprocal axes of the conventional cell.", "The remaining notes are on the crystal's structure and ground state.", "Few compounds of Pa have been made, so a missing competing phase is likelier than usual.", "A partly filled 5f shell has several states in r²SCAN, and a calculation can end in one that is up to 0.1 eV per atom above the lowest, with another gap and another ranking of the magnetic orders.", "r²SCAN puts the filled 5f levels of protactinium too high and the empty ones too low, so the real gap may be much wider than r²SCAN's.", "r²SCAN can choose the wrong magnetic order, or give one to a crystal that really has none."], "caution": "The crystal's structure or ground state is in some doubt; see the notes after the results.", "values": {"band_gap_eV": 2.17, "gap_type": "direct", "valence_top_at": "zone-boundary point k = (0, 1, 0)", "conduction_bottom_at": "zone-boundary point k = (0, 1, 0)", "least_direct_gap_eV": 2.17, "band_gap_with_spin_orbit_eV": null}, "structure": {"cell": {"a": 6.967, "b": 12.056, "c": 6.985, "beta": 109.41}, "sites": [["Na", "2a", 0, 0, 0], ["Na", "4g", 0, 0.3381, 0], ["Li", "2d", 0, 0.5, 0.5], ["Pa", "4h", 0, 0.1671, 0.5], ["S", "4i", 0.2338, 0, 0.7302], ["S", "8j", 0.2481, 0.3286, 0.7293]], "relaxed_in": "r²SCAN", "starting_structure": "a calculated one from the Alexandria database"}, "ground_state": {"method": "r²SCAN", "program": "dft", "energy_above_hull_meV_per_atom": 1, "band_gap_eV": 0.79, "band_gap_with_spin_orbit_eV": 0.62, "magnetic_order": "antiferromagnetic"}, "notes_on_the_results": {"notes": ["HSE06 with spin–orbit coupling isn't set up here for magnets. The change that the coupling makes in r²SCAN would leave a gap of 1.99 eV, but what it does to this partly filled shell there needn't hold in HSE06.", "The remaining notes are on the crystal's structure and ground state.", "The ground state's moments on protactinium are the spins alone, without the orbital moments that spin–orbit coupling brings. The real moments on protactinium, and their order, may be quite different, or they may vanish."]}, "run_times": {"this_property": ["HSE06 single point with band energies, 2 runs (12 atoms, 3×3×3 k-mesh, bands at 6 k-points, spin-polarised): 3.5 to 4.2 min each on 16 vCPUs (Intel Xeon).", "PBEsol+U single point, 2 runs (12 atoms, 12 k-points, spin-polarised): 22 s to 2.8 min each on 4 vCPUs (Intel Xeon).", "PBEsol+U search for the lowest filling of the orbitals (12 atoms, 12 k-points, spin-polarised, light settings): 3.1 min on 4 vCPUs (Intel Xeon).", "Together these used 2.5 vCPU-hours."]}}